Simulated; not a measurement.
{"material": "amorphous In₈₀W₂₀ oxide", "family": "amorphous oxide semiconductors", "design": {"base": "In", "second": "W", "second_percent": 20, "third": null, "third_percent": 0, "fourth": null, "fourth_percent": 0}, "nominal_atomic_percent": {"In": 28.57, "O": 64.29, "W": 7.14}, "method": "One cell of this glass, which learned potentials quenched from the melt and DFT then relaxed. One cell's values scatter about the glass's. Springs kept the hot anions from pairing. So fast a quench leaves more disorder than a real glass has, and the composition may really crystallise or unmix. VASP then calculated the cells in r²SCAN+rVV10 at one k-point, without spin. A cell counts as relaxed if no force is over 0.15 eV/Å. A learned potential proposes how the ions follow a strain or a field, and directions in which it slides are pinned. That can leave one cell's modulus a fifth too high. The moduli are Voigt's averages, an upper bound. Neighbours are counted within 1.32 times the cation's usual distance to its three nearest anions, and their means are over the cations. The mean bond length averages each kind of bond's median. The formation energy is from the elements' crystals and molecules, whose runs had their own cutoff and k-meshes, with no correction. The electrons' responses are plain r²SCAN's. ε∞ is from our DFT code, by perturbation theory on a 3×3×3 mesh, with the cells as VASP had relaxed them. The ions' part of κ is VASP's, with Born charges from a finite field at one k-point. The spectrum is VASP's, of independent electrons on a 3×3×3 mesh, with the empty bands raised by HSE06's shift. Tauc's line is fitted where α is 30,000 to 200,000 per cm, and no gap is given where it ends well below the cells' lowest transitions. The index is at 633 nm, from our DFT code's ε∞, with that spectrum's dispersion.", "check_against_measurements": {"summary": "Against measurements on dense films and bulk glasses of oxides and oxynitrides, this method's mean error, and its root-mean-square error in a change, were: density 1% low and 5% (45 cases); Young's modulus 18% low and 21% (29 cases); index 1% high and 3% (34 cases); dielectric constant κ 3% low and 37% (76 cases); Tauc gap 13% low and 23% (31 cases, and 1 with no value). Over amorphous materials of all sorts, they were 1% high and 2% for 50 bond lengths, and 1% high and 13% for 53 coordination numbers. No formation energy or thermal conductivity was compared. Those cases had ε∞ from VASP's finite field at one k-point, so the index and κ with our DFT code's ε∞ haven't been compared with measurements.", "properties": {"density": {"bar": "met", "least_change_taken_as_resolved": "12%"}, "Young's modulus": {"bar": "missed, with an error in a change of 21% (23% among films), against a bar of 11% and 64% for predicting no change", "least_change_taken_as_resolved": "26%"}, "refractive index": {"bar": "missed, with an error in a change of 4.1% among films, against a bar of 3.5% and 19% for predicting no change", "least_change_taken_as_resolved": "7%"}, "dielectric constant κ": {"bar": "missed, with an error in a change of 37% (45% among films), against a bar of 15% and 90% for predicting no change", "least_change_taken_as_resolved": "57%"}, "mean bond length": {"bar": "missed, with an error in a change of 2.7% among films, against a bar of 2% and 22% for predicting no change", "least_change_taken_as_resolved": "4%"}, "mean coordination number": {"bar": "missed, with an error in a change of 13% (15% among films), against a bar of 10% and 69% for predicting no change", "least_change_taken_as_resolved": "17%"}}}, "atoms_in_the_cell": {"In": 28, "O": 63, "W": 7}, "density_g_per_cm3": 6.633, "youngs_modulus_gpa": 77.718, "mean_coordination": 5.4, "mean_bond_length_angstrom": 2.092, "formation_energy_ev_per_atom": -1.899, "static_dielectric_constant": 13.562, "refractive_index": 2.074, "bulk_modulus_gpa": 78.959, "shear_modulus_gpa": 29.087, "electronic_dielectric_constant": 4.092, "hse06_gap_between_levels_at_gamma_ev": 3.028, "failures": [], "structure_from_the_learned_potential": {"cubic_cell_side_angstrom": 11.15, "positions_angstrom": {"In": [[1.832, 5.513, 2.489], [4.972, 9.434, 10.665], [4.118, 4.171, 0.236], [0.15, 9.105, 10.71], [10.633, 8.135, 2.595], [7.944, 9.874, 5.263], [7.317, 1.794, 3.401], [3.596, 1.123, 2.736], [2.153, 1.584, 5.977], [4.367, 3.866, 4.61], [4.019, 1.359, 9.005], [7.048, 7.814, 7.917], [10.002, 7.81, 6.602], [7.751, 7.765, 0.338], [7.597, 4.616, 0.974], [6.039, 1.59, 0.352], [11.051, 5.315, 0.075], [4.771, 8.507, 5.481], [10.152, 0.451, 6.303], [9.033, 0.054, 0.763], [4.522, 5.811, 8.044], [2.766, 9.177, 1.911], [4.893, 6.778, 2.454], [5.915, 9.925, 2.678], [8.678, 5.282, 8.914], [6.936, 4.287, 6.438], [2.61, 6.942, 10.573], [5.737, 0.964, 5.962]], "O": [[10.794, 10.07, 4.4], [0.455, 9.643, 8.772], [0.698, 3.669, 2.938], [8.067, 3.523, 9.999], [10.848, 4.667, 9.117], [2.328, 5.329, 7.974], [5.666, 5.27, 1.227], [5.011, 2.881, 10.02], [4.005, 1.629, 6.939], [9.764, 1.414, 8.158], [4.235, 10.653, 1.536], [9.681, 7.473, 4.304], [2.944, 9.467, 6.029], [9.374, 9.068, 0.709], [8.264, 0.788, 5.054], [8.065, 5.287, 4.96], [5.049, 7.663, 7.292], [6.247, 2.897, 4.939], [5.906, 8.33, 1.19], [10.899, 3.13, 0.209], [7.467, 2.704, 1.527], [11.039, 5.78, 6.495], [2.996, 2.383, 4.306], [7.212, 0.179, 1.722], [2.071, 4.793, 0.452], [1.977, 1.946, 9.79], [1.795, 1.444, 1.415], [6.047, 10.064, 6.133], [4.326, 8.681, 3.474], [1.019, 3.096, 6.947], [5.503, 0.584, 3.842], [2.622, 7.926, 8.449], [0.777, 8.529, 6.388], [5.988, 6.841, 4.326], [7.845, 7.763, 5.953], [6.746, 5.66, 8.113], [4.244, 5.864, 10.04], [6.717, 8.534, 9.821], [11.088, 6.181, 1.985], [9.093, 7.245, 8.38], [0.732, 9.376, 1.519], [7.963, 6.445, 2.343], [2.281, 10.795, 3.789], [4.848, 4.56, 6.468], [9.103, 3.263, 3.632], [3.045, 10.666, 8.517], [1.083, 11.063, 6.47], [6.815, 1.613, 7.788], [3.59, 5.363, 3.519], [0.007, 1.76, 4.918], [4.575, 2.564, 1.619], [8.809, 5.914, 11.01], [10.932, 0.259, 10.832], [2.991, 7.09, 1.572], [8.578, 3.626, 7.515], [1.469, 8.111, 3.788], [8.076, 0.971, 10.253], [7.572, 8.891, 3.503], [2.98, 8.994, 10.879], [10.211, 1.164, 2.174], [5.334, 0.198, 10.122], [0.561, 7.098, 10.373], [9.28, 9.827, 6.822]], "W": [[0.731, 4.713, 7.618], [10.629, 2.465, 3.354], [7.855, 6.848, 4.142], [0.831, 1.724, 11.129], [8.227, 2.09, 8.779], [1.984, 9.42, 7.809], [1.325, 9.592, 4.794]]}}, "structure_relaxed_by_dft": {"cubic_cell_side_angstrom": 11.132, "positions_angstrom": {"In": [[1.816, 5.528, 2.491], [4.923, 9.42, 10.638], [4.116, 4.171, 0.241], [0.203, 9.113, 10.694], [10.572, 8.145, 2.584], [7.943, 9.853, 5.24], [7.306, 1.792, 3.388], [3.594, 1.126, 2.722], [2.156, 1.566, 5.937], [4.376, 3.868, 4.584], [4.017, 1.374, 8.976], [7.038, 7.828, 7.906], [9.992, 7.785, 6.586], [7.729, 7.763, 0.324], [7.602, 4.617, 0.998], [6.049, 1.594, 0.333], [11.022, 5.319, 0.077], [4.77, 8.484, 5.475], [10.139, 0.448, 6.313], [9.027, 0.045, 0.764], [4.524, 5.791, 8.044], [2.749, 9.165, 1.923], [4.882, 6.768, 2.447], [5.902, 9.91, 2.664], [8.657, 5.277, 8.908], [6.922, 4.285, 6.427], [2.6, 6.921, 10.549], [5.745, 0.953, 5.947]], "O": [[10.763, 10.032, 4.389], [0.438, 9.608, 8.728], [0.697, 3.687, 2.947], [8.038, 3.511, 9.989], [10.818, 4.645, 9.11], [2.332, 5.314, 8.017], [5.665, 5.251, 1.243], [5.002, 2.896, 9.989], [4.002, 1.605, 6.907], [9.761, 1.407, 8.167], [4.223, 10.634, 1.519], [9.674, 7.46, 4.315], [2.944, 9.441, 6.016], [9.362, 9.043, 0.711], [8.25, 0.786, 5.044], [8.077, 5.269, 4.961], [5.042, 7.644, 7.282], [6.246, 2.899, 4.919], [5.885, 8.313, 1.178], [10.873, 3.138, 0.227], [7.475, 2.698, 1.517], [11.042, 5.764, 6.484], [2.996, 2.392, 4.282], [7.212, 0.173, 1.732], [2.065, 4.798, 0.446], [1.977, 1.969, 9.787], [1.809, 1.436, 1.42], [6.049, 10.035, 6.131], [4.322, 8.665, 3.47], [1.041, 3.078, 6.936], [5.487, 0.578, 3.836], [2.632, 7.91, 8.435], [0.786, 8.496, 6.365], [5.973, 6.788, 4.317], [7.808, 7.748, 5.933], [6.737, 5.659, 8.103], [4.266, 5.875, 10.044], [6.694, 8.548, 9.8], [11.052, 6.198, 1.979], [9.074, 7.236, 8.36], [0.717, 9.389, 1.542], [7.96, 6.435, 2.332], [2.285, 10.78, 3.793], [4.83, 4.554, 6.453], [9.078, 3.25, 3.62], [3.038, 10.658, 8.52], [1.083, 11.031, 6.458], [6.798, 1.598, 7.777], [3.573, 5.373, 3.526], [0.009, 1.745, 4.914], [4.594, 2.565, 1.617], [8.789, 5.921, 10.988], [10.918, 0.253, 10.795], [2.984, 7.085, 1.559], [8.563, 3.62, 7.506], [1.472, 8.082, 3.769], [8.043, 0.961, 10.25], [7.56, 8.858, 3.485], [2.911, 9.001, 10.862], [10.215, 1.164, 2.151], [5.31, 0.201, 10.102], [0.548, 7.096, 10.352], [9.264, 9.8, 6.815]], "W": [[0.738, 4.692, 7.622], [10.618, 2.464, 3.348], [7.841, 6.83, 4.139], [0.825, 1.729, 11.122], [8.211, 2.082, 8.772], [1.99, 9.408, 7.791], [1.323, 9.559, 4.788]]}}, "run_times": ["melt and quench on the learned potential PET-MAD-S 1.6, 6 runs (98 atoms): 2,209 to 6,097 s each on 16 vCPUs (AMD EPYC, Intel Xeon).", "r²SCAN response to a field in our DFT code, 4 runs (98 atoms): 31 to 35 s each on one H100."]}